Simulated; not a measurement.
{"formula": "CaSbAsO6", "space_group": "P-31c", "property": "lattice thermal conductivity", "of": {"temperature_K": 300}, "method": {"name": "the phonons' Boltzmann equation with three-phonon, four-phonon and isotope scattering, and wave-like tunnelling between branches, on forces from r²SCAN", "program": "The DFT code, phono3py 4.13 and FourPhonon 1.3, with our own scripts for the force constants", "known_error": "In our test of r²SCAN near 300 K on 44 crystals that are bonded in three dimensions, it lay typically 13% above single crystals' measured values and 50% above polycrystals', and one in ten was off by a factor of 2."}, "notes": ["Sb and As are ordered here on sites with like surroundings, over which a real sample may mix them at random. The conductivity is the ordered model's. Scattering by disorder is left out, so the disordered alloy's may be several times lower, above all where it mixes unlike masses.", "The conductivity is a mean over directions, for the perfect lattice as it is at 0 K, whether or not that survives to this temperature.", "The force constants were fitted to the forces in 78 randomly displaced supercells, with Born charges found by perturbation theory with r²SCAN.", "The strongest bonds set the cubic forces' share, which says little of a loosely held atom.", "The carriers' medians are weighted by the heat that each mode carries, and that of the free path needn't be the product of the other two. These medians follow whichever modes still carry the heat, so more scattering can raise them.", "The carriers' speed along a direction is only its part that way, and the figures that name no direction are of the mean.", "Branches are counted from the lowest at each wavevector.", "The phonons' mesh has 405 wavevectors, and a listed mode's share of the heat is that of all its equivalent wavevectors together. The modes nearest Γ also stand for the longer waves that the mesh misses, so their shares, and those of the lowest frequencies, depend on the mesh.", "Tunnelling between branches is in the conductivity, and is left out of the shares of the heat and of the medians.", "Wavevectors q are in the reciprocal axes of the conventional cell.", "The values leave out spin–orbit coupling.", "The remaining notes are on the crystal's structure and ground state.", "The gap in r²SCAN is typically 20 to 30% too narrow, by our tests."], "values": {"conductivity_W_per_m_K": 12, "conductivity_by_axis_W_per_m_K": {"a": 15, "b": 15, "c": 5.5}, "isotopically_pure_conductivity_W_per_m_K": 12, "conductivity_in_100_nm_grains_W_per_m_K": 7.4, "conductivity_by_axis_within_one_100_nm_grain_W_per_m_K": {"a": 9.4, "b": 9.4, "c": 3.6}, "frequency_below_which_heat_is_carried_in_100_nm_grains_cm-1": {"50%": 105, "90%": 255}, "percent_of_heat_by_the_lowest_three_branches_in_100_nm_grains": 45, "lattice_thermal_diffusivity_mm2_per_s": 5.0, "isochoric_heat_capacity_MJ_per_m3_K": 2.38, "heat_carriers": {"median_free_path_nm": 41, "median_speed_km_per_s": 3.3, "median_lifetime_ps": 13, "percent_of_heat_capacity_that_carries_half_the_heat": 1.3}, "heat_carriers_along_the_best_direction": {"median_speed_km_per_s": 2.9, "median_lifetime_ps": 12, "percent_of_heat_capacity_that_carries_half_the_heat": 0.79}, "heat_carriers_along_the_worst_direction": {"median_speed_km_per_s": 1.9, "median_lifetime_ps": 15, "percent_of_heat_capacity_that_carries_half_the_heat": 0.58}, "frequency_below_which_heat_is_carried_cm-1": {"50%": 85, "90%": 190}, "percent_of_heat_by_frequency_cm-1": {"0 to 50": 16, "50 to 100": 42, "100 to 150": 27, "150 to 200": 6, "200 to 250": 3, "250 to 300": 1, "300 to 350": 3, "over 350": 3}, "percent_of_heat_by_branch": {"1": 14, "2": 17, "3": 25, "4": 7, "5": 14, "6": 9, "7 to 54": 15}, "modes_that_carry_the_most_heat": [{"branch": 3, "at": "q = (1/9, 0, 0)", "equivalent_wavevectors": 6, "frequency_cm-1": 65, "speed_km_per_s": 7.5, "lifetime_ps": 40, "percent_of_heat": 10.1}, {"branch": 3, "at": "q = (1/9, 0, 1/5)", "equivalent_wavevectors": 12, "frequency_cm-1": 70, "speed_km_per_s": 6.8, "lifetime_ps": 15, "percent_of_heat": 5.2}, {"branch": 2, "at": "q = (1/9, 0, 1/5)", "equivalent_wavevectors": 12, "frequency_cm-1": 39, "speed_km_per_s": 4.0, "lifetime_ps": 31, "percent_of_heat": 3.7}, {"branch": 1, "at": "q = (1/9, 0, 1/5)", "equivalent_wavevectors": 12, "frequency_cm-1": 36, "speed_km_per_s": 3.4, "lifetime_ps": 37, "percent_of_heat": 3.1}, {"branch": 5, "at": "q = (1/9, 1/9, 0)", "equivalent_wavevectors": 6, "frequency_cm-1": 110, "speed_km_per_s": 7.0, "lifetime_ps": 16, "percent_of_heat": 2.5}, {"branch": 5, "at": "q = (1/9, 1/9, 1/5)", "equivalent_wavevectors": 6, "frequency_cm-1": 106, "speed_km_per_s": 6.3, "lifetime_ps": 20, "percent_of_heat": 2.4}, {"branch": 2, "at": "q = (1/9, 0, 0)", "equivalent_wavevectors": 6, "frequency_cm-1": 36, "speed_km_per_s": 4.2, "lifetime_ps": 28, "percent_of_heat": 2.3}, {"branch": 6, "at": "q = (2/9, 0, 1/5)", "equivalent_wavevectors": 12, "frequency_cm-1": 127, "speed_km_per_s": 6.1, "lifetime_ps": 9.7, "percent_of_heat": 2.0}], "heat_capacity_weighted_anharmonic_linewidth_percent_of_frequency": 0.9, "cubic_forces_at_classical_thermal_displacements_percent_of_harmonic": 12, "four_phonon_percent_of_heat_carrying_phonons_scattering": 3, "tunnelling_percent_of_conductivity": 3}, "structure": {"cell": {"a": 5.058, "c": 10.092}, "sites": [["Ca", "2b", 0, 0, 0], ["Sb", "2c", "1/3", "2/3", 0.25], ["As", "2d", "2/3", "1/3", 0.25], ["O", "12i", 0.021, 0.3829, 0.6453]], "relaxed_in": "r²SCAN", "starting_structure": "a calculated one from the Alexandria database"}, "ground_state": {"method": "r²SCAN", "program": "dft", "energy_above_hull_meV_per_atom": 15, "magnetic_order": "none"}, "notes_on_the_results": {"notes": ["The conductivity would be 4% higher without four-phonon scattering, and 1% higher in the relaxation-time approximation.", "Our own correction for the longest sound waves, which phono3py's mesh samples poorly, gives 13% of the conductivity.", "The grains' walls are taken to scatter every phonon. The conductivity in grains includes 0.30 W/(m K) of tunnelling, which was calculated again with the walls' scattering added to the modes' widths. The values by axis within one grain include tunnelling.", "By the fitted force constants, the lowest optical mode at Γ is 74 cm⁻¹, moving the atoms mostly perpendicular to c, with 43% of its kinetic energy on Sb, 31% on O and 26% on As; and the lowest mode of the waves that double the cell, at A, is 50 cm⁻¹, moving the atoms mostly perpendicular to c, with 39% of its kinetic energy on Sb, 29% on O and 24% on As. A mode can be low because its atoms are heavy, so these shares needn't show which atom is held most loosely.", "A separate calculation of its harmonic spectrum, by frozen waves, found no imaginary mode at its own wavevectors."]}, "run_times": {"this_property": ["Drawing of randomly displaced supercells: 2 s on 4 vCPUs (AMD EPYC).", "r²SCAN single point, 76 runs: from 7 s (54 atoms, 2×2×2 k-mesh) to 19 s (90 atoms, 6 k-points) on 16 vCPUs, summing to 15 min.", "r²SCAN single point, 6 runs (54 atoms, 6 k-points): 16 to 20 s each on 4 vCPUs (AMD EPYC), summing to 1.8 min.", "r²SCAN DFPT permittivity and Born charges with their ground state (18 atoms, 48 k-points, further k-points of its own for the field's response): 13 s on 16 vCPUs (AMD EPYC).", "phono3py and FourPhonon, phonon Boltzmann transport with three-phonon scattering and randomly sampled four-phonon processes, after a fit of force constants to given forces (18 atoms, 405 three-phonon q-points): 5.4 min on 16 vCPUs (AMD EPYC).", "Together these used 5.6 vCPU-hours."]}}